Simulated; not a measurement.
{"series": "Loss of OMe from La(OMe)Z2 as a radical, in the gas", "what_changes": "the ligand Z, which stays", "about": "These values are gathered from the members' own records, and the series may have further members that aren't given here. A pair of members is compared in the methods that have both. The methods disagree on it if two put it in opposite orders, each by more than any stated margin, and it's otherwise too close to tell if one is within that margin. Signs are counted likewise. A percentage is null where the mean size is within the margin. Agreement between methods doesn't show that they're right.", "quantities": [{"quantity": "the reaction's enthalpy at 298 K, in kJ/mol", "methods_and_checks": ["Single points, in Gaussian bases, on PBE0-D3(BJ) structures, with shared vibrational and spin–orbit terms. CCSD(T) is in a triple-zeta basis, with MP2's correction to quadruple zeta. A member may never have been made. The check that follows covers only the members that are marked as within it. On 30 measured transition metals' bond enthalpies (nearly all to F, Cl or methyl, and none of them to Zr or Hf), ωB97M-V is off by a mean of 18 kJ/mol (4.8%), and passes the marks that were set beforehand."], "members": [{"member": "LaCl2(OMe) (Z = Cl)", "ωB97M-V": 492.2, "PBE0-D3(BJ)": 468.3, "r²SCAN-D4": 466.4, "ωB97M(2)": 487.5, "CCSD(T)": 487.9}, {"member": "La(OMe)3 (Z = OMe, methoxo)", "ωB97M-V": 449.2, "PBE0-D3(BJ)": 424.0, "r²SCAN-D4": 423.6, "ωB97M(2)": 440.1, "CCSD(T)": 445.4}], "agreement": {"margin": 4.0, "all methods": {"on_each_member's_sign": {"agree": 2, "disagree": 0}, "on_each_pair's_order": {"agree": 1, "disagree": 0}}, "PBE0-D3(BJ) against ωB97M-V": {"on_each_member's_sign": {"agree": 2, "disagree": 0}, "on_each_pair's_order": {"agree": 1, "disagree": 0}, "mean_difference": -24.5, "mean_absolute_difference_as_percent_of_the_mean_size": 5.2, "mean_absolute_difference_in_changes_between_members_as_percent_of_their_mean_size": 3.0}, "r²SCAN-D4 against ωB97M-V": {"on_each_member's_sign": {"agree": 2, "disagree": 0}, "on_each_pair's_order": {"agree": 1, "disagree": 0}, "mean_difference": -25.7, "mean_absolute_difference_as_percent_of_the_mean_size": 5.5, "mean_absolute_difference_in_changes_between_members_as_percent_of_their_mean_size": 0.5}, "ωB97M(2) against ωB97M-V": {"on_each_member's_sign": {"agree": 2, "disagree": 0}, "on_each_pair's_order": {"agree": 1, "disagree": 0}, "mean_difference": -6.9, "mean_absolute_difference_as_percent_of_the_mean_size": 1.5, "mean_absolute_difference_in_changes_between_members_as_percent_of_their_mean_size": 10.2}, "CCSD(T) against ωB97M-V": {"on_each_member's_sign": {"agree": 2, "disagree": 0}, "on_each_pair's_order": {"agree": 1, "disagree": 0}, "mean_difference": -4.05, "mean_absolute_difference_as_percent_of_the_mean_size": 0.9, "mean_absolute_difference_in_changes_between_members_as_percent_of_their_mean_size": 1.2}}}, {"quantity": "the length of the bond that breaks, in Å", "methods_and_checks": ["Relaxed in PBE0-D3(BJ), in the DFT code. On 33 measured gas-phase bond lengths, PBE0-D3(BJ) is off by a mean of 0.009 Å (0.5%), and passes the marks that were set beforehand."], "members": [{"member": "LaCl2(OMe) (Z = Cl)", "PBE0-D3(BJ)": 2.075}, {"member": "La(OMe)3 (Z = OMe, methoxo)", "PBE0-D3(BJ)": 2.146}]}]}